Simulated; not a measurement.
{"formula": "Ca4Au2N", "space_group": "I4/mmm", "property": "electric field gradients and quadrupole couplings", "method": {"name": "r²SCAN", "program": "dft", "known_error": "These runs use's own PAW data, which differ from the ground state's."}, "notes": ["The gradients are for atoms at rest. Vzz is the tensor's principal value of largest size. A coupling is the size of eQVzz/h, for the isotope's tabulated quadrupole moment Q (Stone, IAEA, INDC(NDS)-0833, 2021). A site's number counts its element's sites in the structure's order.", "Spin–orbit coupling is left out, which can move the gradients at and beside Au. In our tests it moved some heavy elements' by next to nothing, and Bi's in Bi₂Se₃ by over half."], "caution": "Some of these results are doubtful; see the notes after them.", "values": {"sites": {"Ca1": {"Vzz_1e21_V_per_m2": -10.2, "asymmetry": 0.08, "isotope": "43Ca", "quadrupole_coupling_size_MHz": 10.1, "highest_NQR_line_MHz": 2.16}, "Ca2": {"Vzz_1e21_V_per_m2": -4.15, "asymmetry": 0.0, "isotope": "43Ca", "quadrupole_coupling_size_MHz": 4.09, "highest_NQR_line_MHz": 0.877}, "Au": {"Vzz_1e21_V_per_m2": 7.68, "asymmetry": 0.0, "Vzz_axis": "along c (towards a neighbouring Ca)", "isotope": "197Au", "quadrupole_coupling_size_MHz": 102, "highest_NQR_line_MHz": 50.8}, "N": {"Vzz_1e21_V_per_m2": 1.25, "asymmetry": 0.0, "isotope": "14N", "quadrupole_coupling_size_MHz": 0.618, "highest_NQR_line_MHz": 0.463}}}, "structure": {"cell": {"a": 4.731, "c": 15.097}, "sites": [["Ca", "4c", 0, 0.5, 0], ["Ca", "4e", 0, 0, 0.1627], ["Au", "4e", 0, 0, 0.3618], ["N", "2a", 0, 0, 0]], "relaxed_in": "r²SCAN", "starting_structure": "a calculated one from the Alexandria database"}, "ground_state": {"method": "r²SCAN", "program": "dft", "energy_above_hull_meV_per_atom": 45, "magnetic_order": "none"}, "notes_on_the_results": {"notes": ["By Löwdin's projections in the DFT code, Au's d orbitals hold 9.74 electrons, and dxy + dx²−y² − (dxz + dyz)/2 − dz² is +0.01, with z along the axis of Vzz. These counts move charge from anions to cations, so they compare only between sites with like neighbours, and to about 0.03 electron. A positive imbalance makes Vzz more positive, but uneven p orbitals, which aren't counted, often outweigh it.", "The gradient at Au is less sure than the known error says. Those of linear gold(I) were 11 to 38% too small, and those of square-planar gold(III) up to 1.9 mm/s off, most of all where the measured one is near zero.", "At Ca1, Ca2 and N, a coarser mesh of k-points may change the gradient by up to a quarter, or by 0.04 × 10²¹ V/m² where it is small."]}, "run_times": {"this_property": ["r²SCAN single point with electric field gradients (7 atoms, 2,304 k-points): 99 s on 4 vCPUs (Intel Xeon).", "r²SCAN single point with electric field gradients on a coarser k-mesh as a check (7 atoms, 1,125 k-points): 17 s on 4 vCPUs (Intel Xeon).", "r²SCAN single point (7 atoms, 512 k-points): 13 s on 4 vCPUs (AMD EPYC).", "Together these used 8.6 vCPU-minutes."]}}